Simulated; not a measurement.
{"material": "amorphous Si₇₂Ba₂₃B₅ oxide", "family": "silicate glasses and oxynitrides", "design": {"base": "Si", "second": "Ba", "second_percent": 23, "third": "B", "third_percent": 5, "fourth": null, "fourth_percent": 0, "nitrogen": 0}, "nominal_atomic_percent": {"B": 1.82, "Ba": 8.38, "O": 63.57, "Si": 26.23}, "method": "The learned potential PET-MAD-S 1.6 cooled 6 melts of about 100 atoms (starting temperature 4100 to 4500 K) at 110 to 120 K/ps, with its pressure corrected to DFT's, to 45% of their starting temperature, and then to 300 K in a few ps. r²SCAN+rVV10 then relaxed each glass's atoms and volume at 0 K. Springs kept the hot anions from pairing. So fast a quench leaves more disorder than a real glass has, and the composition may really crystallise or unmix. VASP then calculated the cells in r²SCAN+rVV10 at one k-point, without spin. A cell counts as relaxed if no force is over 0.15 eV/Å. A learned potential proposes how the ions follow a strain or a field, and directions in which it slides are pinned. That can leave one cell's modulus a fifth too high. The moduli are Voigt's averages, an upper bound. Neighbours are counted within 1.32 times the cation's usual distance to its three nearest anions, and their means are over the cations. The mean bond length averages each kind of bond's median. The formation energy is from the elements' crystals and molecules, whose runs had their own cutoff and k-meshes, with no correction. The electrons' responses are plain r²SCAN's. The spectrum is of independent electrons on a finer mesh, with the empty bands raised by HSE06's shift. Tauc's line is fitted where α is 30,000 to 200,000 per cm, and no gap is given where it ends well below the cells' lowest transitions. The index is at 633 nm, from ε∞ in a finite field, with that spectrum's dispersion.", "check_against_measurements": {"summary": "Against measurements on dense films and bulk glasses of oxides and oxynitrides, this method's mean error, and its root-mean-square error in a change, were: density 1% low and 5% (45 cases); Young's modulus 18% low and 21% (29 cases); index 1% high and 3% (34 cases); dielectric constant κ 3% low and 37% (76 cases); Tauc gap 13% low and 23% (31 cases, and 1 with no value). Over amorphous materials of all sorts, they were 1% high and 2% for 50 bond lengths, and 1% high and 13% for 53 coordination numbers. No formation energy or thermal conductivity was compared.", "properties": {"density": {"bar": "met", "least_change_taken_as_resolved": "12%"}, "Young's modulus": {"bar": "missed, with an error in a change of 21% (23% among films), against a bar of 11% and 64% for predicting no change", "least_change_taken_as_resolved": "26%"}, "refractive index": {"bar": "missed, with an error in a change of 4.1% among films, against a bar of 3.5% and 19% for predicting no change", "least_change_taken_as_resolved": "7%"}, "dielectric constant κ": {"bar": "missed, with an error in a change of 37% (45% among films), against a bar of 15% and 90% for predicting no change", "least_change_taken_as_resolved": "45%"}, "Tauc gap": {"bar": "missed, with an error in a change of 23%, against a bar of 9% and 39% for predicting no change", "least_change_taken_as_resolved": "26%"}, "mean bond length": {"bar": "missed, with an error in a change of 2.7% among films, against a bar of 2% and 22% for predicting no change", "least_change_taken_as_resolved": "4%"}, "mean coordination number": {"bar": "missed, with an error in a change of 13% (15% among films), against a bar of 10% and 69% for predicting no change", "least_change_taken_as_resolved": "17%"}}}, "density_g_per_cm3": {"mean": 3.146, "standard_error": 0.034, "cells": 6}, "youngs_modulus_gpa": {"mean": 50.411, "standard_error": 2.054, "cells": 6}, "refractive_index": {"mean": 1.563, "standard_error": 0.007, "cells": 4}, "static_dielectric_constant": {"mean": 6.846, "standard_error": 0.232, "cells": 4}, "tauc_gap_ev": {"mean": 6.29, "standard_error": 0.172, "cells": 4}, "mean_coordination": {"mean": 4.674, "standard_error": 0.047, "cells": 6}, "mean_bond_length_angstrom": {"mean": 2.037, "standard_error": 0.016, "cells": 6}, "formation_energy_ev_per_atom": {"mean": -3.038, "standard_error": 0.007, "cells": 6}, "reuss_lower_bound_on_youngs_modulus_gpa": 40.188, "neighbours": {"B": {"O": {"number": 3.083, "median_distance_angstrom": 1.386}}, "Ba": {"O": {"number": 7.14, "median_distance_angstrom": 2.822}}, "O": {"B": {"number": 0.097, "median_distance_angstrom": 1.386}, "Ba": {"number": 0.939, "median_distance_angstrom": 2.822}, "Si": {"number": 1.645, "median_distance_angstrom": 1.627}}, "Si": {"O": {"number": 4.006, "median_distance_angstrom": 1.627}}}, "spectrum": {"note": "Near and below the gap it includes the defect states that so fast a quench leaves.", "photon_energy_ev": [5.3, 5.8, 6.3, 6.8, 7.3, 7.8, 8.3, 8.8, 9.3], "epsilon_2": [0.001, 0.009, 0.035, 0.093, 0.225, 0.415, 0.742, 1.076, 1.389]}, "notes_on_the_results": {"remarks": ["HSE06's highest filled and lowest empty levels at Γ, which may be a defect's, lie 5.41, 5.68, 5.79, 5.22 eV apart in the cells. It puts the six levels on each side of the gap 1.06 eV further apart, on average, than r²SCAN does.", "Tauc's line is fitted to the cells' mean r²SCAN spectrum of independent electrons, raised by that much, where α is 30,000 to 200,000 cm⁻¹. α first reaches 10,000 cm⁻¹ at 6.45 eV and 100,000 cm⁻¹ at 7.90 eV.", "The cells' own indices are 1.566, 1.550, 1.582, 1.554, and those cells' mean density is 3.133 g/cm³."]}, "run_times": ["melt and quench on the learned potential PET-MAD-S 1.6 (with VASP's single points, to correct its pressure), 6 runs (99 to 101 atoms): 5,243 to 6,402 s each on 4 vCPUs (AMD EPYC).", "r²SCAN+rVV10 relaxation in VASP, 6 runs (99 to 101 atoms): 357 to 4,277 s each on 16 vCPUs (AMD EPYC).", "r²SCAN response to a field in VASP, 4 runs (99 to 101 atoms): 990 to 1,886 s each on 16 vCPUs (AMD EPYC, Intel Xeon).", "r²SCAN response to a field in VASP (again, by damped steps, as the Born charges had missed their sum rule), 2 runs (99 atoms): 1,629 to 2,878 s each on 16 vCPUs (AMD EPYC).", "r²SCAN+rVV10 force constants in VASP, 4 runs (99 to 101 atoms): 584 to 973 s each on 16 vCPUs (AMD EPYC).", "r²SCAN+rVV10 elastic constants in VASP, 6 runs (99 to 101 atoms): 903 to 1,471 s each on 16 vCPUs (AMD EPYC, Intel Xeon).", "HSE06 levels in VASP, 4 runs (99 to 101 atoms): 200 to 238 s each on 16 vCPUs (AMD EPYC, Intel Xeon).", "r²SCAN optical spectrum in VASP, 4 runs (99 to 101 atoms): 502 to 862 s each on 16 vCPUs (AMD EPYC)."]}